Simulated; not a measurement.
{"formula": "LaMgMnSnO6", "space_group": "Pc", "property": "a calculation that gave no result", "of": {"calculation": "magnetocrystalline anisotropy", "settings": {"functional": "r2SCAN", "self-consistent": false}}, "method": {"name": "magnetocrystalline anisotropy, for the crystal as relaxed in r²SCAN+U (U = 1.7 eV on Mn)", "program": "dft"}, "notes": ["The remaining notes are on the crystal's structure and ground state.", "In our tests on oxides, the gap in r²SCAN with a U missed measured ones by 0.5 eV on average, and was about as often too wide as too narrow.", "r²SCAN+U can choose the wrong magnetic order, or give one to a crystal that really has none."], "structure": {"cell": {"a": 5.31, "b": 5.493, "c": 9.609, "beta": 121.31}, "sites": [["Mg", "2a", 0, 0.1896, 0], ["La", "2a", 0.4451, 0.289, 0.4916], ["Mn", "2a", 0.2043, 0.2499, 0.7429], ["Sn", "2a", 0.7152, 0.2496, 0.2429], ["O", "2a", 0.0621, 0.0136, 0.308], ["O", "2a", 0.3404, 0.458, 0.1854], ["O", "2a", 0.4063, 0.0249, 0.6757], ["O", "2a", 0.6342, 0.2848, 1.0127], ["O", "2a", 0.8585, 0.1894, 0.4822], ["O", "2a", 0.9869, 0.4414, 0.8184]], "relaxed_in": "r²SCAN+U (U = 1.7 eV on Mn)", "starting_structure": "a guess, made by putting other elements into a known structure and scaling its cell"}, "ground_state": {"method": "r²SCAN+U", "program": "dft", "energy_above_hull_meV_per_atom": 127, "magnetic_order": "antiferromagnetic"}, "notes_on_the_results": {"notes": ["The anisotropy is not settled, since second variation comes out unstable, and self-consistent runs alone aren't made for an order of so low a symmetry. The finest k-mesh has 54 points, with a smearing of 0.05 eV. An unstable response may be the method's fault, or the calculated collinear order may be no minimum."]}, "run_times": {"this_calculation": ["r²SCAN single point with force-theorem magnetic anisotropy, stopped by an error, 3 runs (20 atoms, 54 k-points, spin-polarised): 80 s to 1.9 min each on 16 vCPUs (AMD EPYC), summing to 4.8 min.", "r²SCAN single point (20 atoms, 54 k-points, spin-polarised): 41 s on 16 vCPUs (AMD EPYC).", "pymatgen, Ewald sums of magnetic dipoles: 1 s on 4 vCPUs (AMD EPYC).", "Together these used 88 vCPU-minutes."]}}